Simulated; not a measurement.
{"title": "The residual resistivity of NiAl (CsCl type) with Ti on sites of Al, 11.8 for each 100 of all its sites, which is 24% of its Al sites", "composition, at.%": {"Ni": 50.0, "Al": 38.2, "Ti": 11.8}, "the perfect crystal": "NiAl (CsCl type), Pm-3m (221)", "series": ["The residual resistivity of NiAl (CsCl type) with Ti on sites of Al", "The residual resistivity of NiAl (CsCl type) with defects, about 12 for each 100 of all the crystal's sites", "The residual resistivity of aluminides with Ti on sites of Al, about 12 for each 100 of all the crystal's sites"], "method": "The Kubo–Greenwood formula, summed by our own script on the levels and velocities of plane-wave PAW DFT in VASP 6.6.1, in r²SCAN, PBEsol and LDA, all on structures that PBEsol relaxed at 400 eV on 2×2×2 k-points. Each method has one self-consistent run on each cell, on 8 other inequivalent k-points, at 400 eV, with a Gaussian smearing of 0.1 eV and the PBE PAW datasets Al, Ti_pv and Ni. These cells have no spin, since PBEsol, begun with parallel moments, had kept none over 0.15 μB by the end of its relaxation, though its iterations can lose weak ones. A periodic cell conducts perfectly by itself, so each one's conductivity, as a mean over directions, was summed with an added scattering rate η of 0.1 to 0.5 eV (a Lorentzian's half width), and fitted to 1/(ρ + aη) + cη. The result is the cells' mean ρ, and the extrapolation is our own. The atoms are at rest, so it leaves out phonons, as well as grain boundaries, surfaces, spin–orbit coupling and localisation beyond the cell.", "structures found by": "Three supercells of different shapes each had 106 Ni and 106 Al sites. In each, 25 random Al atoms were replaced by Ti. Each cell was shaken and relaxed on the learned potential PET-MAD, and PBEsol then relaxed its atoms and its cell. The disorder is frozen in, and wasn't annealed. We didn't calculate whether the crystal would hold so much, or would hold it in this form, so a real film may instead have other defects, clusters or a second phase.", "our tests": "We compared about 680 of our results with about 3 defects for each 100 sites, in PBEsol, with the dilute limit by another method and program, which they needn't match exactly. In hosts with ample carriers, about 530 defects with no spin gave a median of 0.99 times that limit, with four fifths between 0.78 and 1.22 times, and all between 0.3 and 2.5. Another 70 weak scatterers, whose limit is under 5 µΩ·cm, gave 0.8 to 2.3 times, and 34 that were run with spin 0.2 to 1.9. In semimetals and other hosts with few carriers, 46 gave 0.1 to 3.3 times. That leaves out the cases that we call unresolved and ten whose guests lay in another place, and no larger amount was compared. The functionals share these errors, so their spread is no bound on them.", "lab check": "This method narrowly passed its lab check on crystals. r²SCAN (or PBEsol, for three with moments) was off by a factor of 1.32 on average, where our limit for passing is 1.35, against the measured residual resistivities of 21 crystals with 2 to 26% of vacancies or solutes. It gave 0.6 to 1.3 times the measured value, but 3.5 times for one nitride whose perfect crystal is unstable. It put in the right order all ten pairs that differ only in amount, and whose measured values differ by over 20%. None had interstitials or exchanged atoms, and none was of NiAl, TiN, Ru, Mo, Rh or Ir.", "results": {"r²SCAN": {"the residual resistivity, in µΩ·cm": 70.6, "the same from each cell alone, µΩ·cm": [68.3, 65.9, 77.7], "the same from η of 0.2 to 0.6 eV, µΩ·cm": 74.4, "the same for the perfect crystal, which should give zero, µΩ·cm": 0.3, "states at the Fermi level, per eV and atom": 0.46, "the perfect crystal's states there": 0.38}, "PBEsol": {"the residual resistivity, in µΩ·cm": 73.8, "the same from each cell alone, µΩ·cm": [71.3, 69.3, 80.7], "the same from η of 0.2 to 0.6 eV, µΩ·cm": 77.6, "the same for the perfect crystal, which should give zero, µΩ·cm": 0.3, "states at the Fermi level, per eV and atom": 0.5, "the perfect crystal's states there": 0.39}, "LDA": {"the residual resistivity, in µΩ·cm": 75.8, "the same from each cell alone, µΩ·cm": [73.1, 71.5, 82.8], "the same from η of 0.2 to 0.6 eV, µΩ·cm": 79.5, "the same for the perfect crystal, which should give zero, µΩ·cm": 0.3, "states at the Fermi level, per eV and atom": 0.5, "the perfect crystal's states there": 0.39}}, "the methods' range, as % of their mean": 7, "the resistivity over the number of defects for each 100 of all the sites, µΩ·cm": {"r²SCAN": 6.0, "PBEsol": 6.3, "LDA": 6.4}, "each element's rough share of the states at the Fermi level within the atoms' spheres, in r²SCAN, %": {"Ni": 73, "Al": 4, "Ti": 23}, "the relaxed cells, in PBEsol": {"density, g/cm³": 6.23, "the perfect crystal's density, g/cm³": 6.1, "swelling over the perfect crystal with as many sites, % by volume (unsure by 0.5 points or more)": 3.4, "the largest principal strain of any cell against the perfect crystal, at equal volumes, % (unsure by up to 2 points)": 0.2, "rms move of the atoms from their sites, Å": 0.04, "shortest and typical distance from an atom of the first element to the nearest of the second, Å": {"Ti–Ti": [2.87, 2.97], "Ti–Al": [2.83, 2.86], "Ti–Ni": [2.45, 2.48], "Al–Al": [2.82, 2.86], "Al–Ni": [2.45, 2.49], "Ni–Ni": [2.77, 2.85]}}, "the first cell": {"vectors, Å": [[0.001, -11.584, 5.775], [2.888, -5.793, -11.552], [14.439, 2.895, 2.888]], "atoms, Å": [["Al", 4.35, -10.15, -7.25], ["Al", 4.34, -15.89, -4.32], ["Al", 4.35, -13.02, -4.34], ["Al", 4.34, -10.12, -1.42], ["Al", 4.33, -10.13, 1.43], ["Al", 4.33, -10.1, 4.32], ["Al", 4.35, -7.21, -4.32], ["Al", 4.33, -7.27, -1.45], ["Al", 4.33, -7.26, 1.43], ["Al", 4.33, -7.25, 4.32], ["Al", 4.33, -4.34, -7.23], ["Al", 4.33, -4.35, 1.46], ["Al", 7.21, -10.14, -7.25], ["Al", 4.33, -13.05, 1.45], ["Al", 4.33, -1.44, 1.44], ["Al", 7.24, -15.91, -4.35], ["Al", 7.21, -13.01, -4.33], ["Al", 7.25, -13.02, -1.46], ["Al", 7.24, -10.15, -4.34], ["Al", 7.22, -10.14, -1.43], ["Al", 7.24, -10.12, 1.44], ["Al", 7.24, -7.24, -7.27], ["Al", 7.24, -7.25, -1.41], ["Al", 7.24, -7.25, 1.45], ["Al", 7.22, -7.25, 4.3], ["Al", 7.25, -4.33, -7.25], ["Al", 7.26, -4.36, -1.39], ["Al", 7.23, -4.36, 1.43], ["Al", 7.23, -1.46, -1.43], ["Al", 10.1, -7.23, -7.24], ["Al", 7.24, -10.12, 7.22], ["Al", 10.11, -13.04, -1.44], ["Al", 10.08, -10.13, -4.35], ["Al", 10.11, -10.13, 1.46], ["Al", 10.12, -10.13, 4.32], ["Al", 10.11, -7.25, -4.35], ["Al", 10.11, -7.24, -1.43], ["Al", 10.12, -7.26, 1.45], ["Al", 10.1, -7.25, 4.32], ["Al", 12.99, -13.03, -4.34], ["Al", 10.11, -4.33, -7.24], ["Al", 10.13, -4.37, -4.33], ["Al", 10.11, -4.37, -1.43], ["Al", 10.12, -4.35, 1.45], ["Al", 10.12, -4.34, 4.32], ["Al", 10.13, -1.45, -1.42], ["Al", 10.12, -1.44, 1.44], ["Al", 12.98, -7.25, -7.23], ["Al", 10.09, 1.46, 1.43], ["Al", 12.98, -13.01, -1.43], ["Al", 12.99, -10.12, -1.44], ["Al", 12.99, -10.13, 1.45], ["Al", 12.99, -10.11, 4.33], ["Al", 12.96, -7.24, -4.35], ["Al", 12.99, -7.27, -1.44], ["Al", 12.99, -7.24, 1.46], ["Al", 12.99, -7.24, 4.35], ["Al", 12.98, -7.23, 7.23], ["Al", 13.0, -4.36, -7.23], ["Al", 12.98, -4.35, -4.33], ["Al", 12.98, -4.37, -1.43], ["Al", 12.99, -4.38, 1.47], ["Al", 12.98, -4.36, 4.31], ["Al", 13.0, -1.46, -4.31], ["Al", 12.97, -1.45, -1.45], ["Al", 15.88, -4.32, -7.21], ["Al", 15.87, -13.02, -1.47], ["Al", 15.86, -10.13, 1.46], ["Al", 1.45, -13.01, 1.46], ["Al", 15.88, -7.27, -1.44], ["Al", 1.44, -10.15, -1.44], ["Al", 1.45, -10.14, 1.44], ["Al", 1.45, -10.13, 4.33], ["Al", 15.87, -4.33, -4.35], ["Al", 1.43, -7.26, -1.44], ["Al", 1.42, -7.26, 1.45], ["Al", 4.35, -13.03, -7.22], ["Al", 1.42, -4.34, -1.41], ["Al", 1.46, -4.34, 1.43], ["Al", 1.45, -1.43, -1.44], ["Al", 4.34, -7.23, -10.13], ["Ti", 4.33, -13.03, -1.44], ["Ti", 4.35, -10.12, -4.33], ["Ti", 4.35, -7.21, -7.22], ["Ti", 4.35, -4.35, -4.38], ["Ti", 4.3, -4.41, -1.4], ["Ti", 4.35, -1.4, -1.44], ["Ti", 7.21, -10.13, 4.33], ["Ti", 7.22, -7.26, -4.35], ["Ti", 10.11, -13.02, -4.35], ["Ti", 7.28, -4.34, -4.3], ["Ti", 7.22, -4.36, 4.3], ["Ti", 7.17, -13.02, 1.46], ["Ti", 7.23, -1.44, 1.44], ["Ti", 10.12, -10.15, -1.43], ["Ti", 10.15, -1.47, -4.33], ["Ti", 12.93, -10.14, -4.33], ["Ti", 15.91, -10.18, -4.39], ["Ti", 13.0, -1.48, 1.4], ["Ti", 12.99, -1.44, 4.33], ["Ti", 12.98, 1.52, 1.47], ["Ti", 15.88, -10.12, -1.42], ["Ti", 15.88, -7.19, -4.29], ["Ti", 15.88, -4.43, -1.47], ["Ti", 15.88, -1.45, -4.37], ["Ti", 1.36, -4.33, -4.27], ["Ni", 14.42, -2.88, 5.76], ["Ni", 2.91, -17.35, -5.77], ["Ni", 2.89, -14.46, -5.79], ["Ni", 2.87, -14.46, -2.9], ["Ni", 2.88, -11.62, -5.81], ["Ni", 2.91, -11.59, -2.86], ["Ni", 2.88, -11.57, 0.01], ["Ni", 2.89, -11.54, 2.9], ["Ni", 2.9, -8.68, -8.68], ["Ni", 2.95, -8.69, -5.8], ["Ni", 2.88, -8.71, -2.87], ["Ni", 2.86, -8.69, 0.02], ["Ni", 2.88, -8.67, 2.87], ["Ni", 2.91, -5.78, -8.7], ["Ni", 2.78, -5.75, -5.72], ["Ni", 2.83, -5.78, -2.91], ["Ni", 2.87, -5.84, 0.04], ["Ni", 2.89, -5.83, 2.86], ["Ni", 2.82, -2.92, -5.75], ["Ni", 2.92, -2.93, -2.84], ["Ni", 2.92, -2.88, -0.02], ["Ni", 2.89, 0.04, 0.0], ["Ni", 5.79, -14.47, -5.78], ["Ni", 5.8, -14.47, -2.89], ["Ni", 5.79, -11.58, -5.79], ["Ni", 5.76, -11.58, -2.88], ["Ni", 5.77, -11.58, 0.0], ["Ni", 5.77, -11.53, 2.88], ["Ni", 5.76, -8.66, -8.68], ["Ni", 5.78, -8.69, -5.79], ["Ni", 5.8, -8.69, -2.88], ["Ni", 5.78, -8.68, 0.02], ["Ni", 5.77, -8.68, 2.87], ["Ni", 5.78, -8.67, 5.77], ["Ni", 5.78, -5.78, -8.69], ["Ni", 5.88, -5.76, -5.81], ["Ni", 5.84, -5.77, -2.84], ["Ni", 5.77, -5.84, 0.03], ["Ni", 5.78, -5.81, 2.87], ["Ni", 5.84, -2.91, -5.83], ["Ni", 5.76, -3.0, -2.79], ["Ni", 5.75, -2.92, 0.01], ["Ni", 5.8, -2.91, 2.87], ["Ni", 5.77, 0.02, 0.01], ["Ni", 8.68, -14.46, -2.92], ["Ni", 8.66, -11.59, -5.82], ["Ni", 8.69, -11.58, -2.89], ["Ni", 8.68, -11.6, 0.03], ["Ni", 8.68, -11.6, 2.88], ["Ni", 8.66, -8.69, -5.81], ["Ni", 8.66, -8.68, -2.87], ["Ni", 8.7, -8.69, 0.01], ["Ni", 8.67, -8.69, 2.89], ["Ni", 8.66, -8.68, 5.75], ["Ni", 8.68, -5.77, -8.69], ["Ni", 8.67, -5.79, -5.78], ["Ni", 8.67, -5.83, -2.88], ["Ni", 8.7, -5.81, 0.03], ["Ni", 8.68, -5.8, 2.87], ["Ni", 8.68, -2.89, -5.73], ["Ni", 8.69, -2.88, -2.9], ["Ni", 8.7, -2.91, 0.02], ["Ni", 8.65, -2.9, 2.88], ["Ni", 8.67, 0.0, 0.0], ["Ni", 11.56, -14.47, -2.88], ["Ni", 11.55, -11.58, -5.81], ["Ni", 11.54, -11.59, -2.88], ["Ni", 11.55, -11.58, 0.03], ["Ni", 11.56, -11.57, 2.88], ["Ni", 11.53, -8.69, -5.81], ["Ni", 11.52, -8.67, -2.88], ["Ni", 11.54, -8.67, 0.02], ["Ni", 11.56, -8.67, 2.89], ["Ni", 11.55, -8.68, 5.77], ["Ni", 11.55, -5.79, -8.66], ["Ni", 11.54, -5.78, -5.81], ["Ni", 11.54, -5.81, -2.87], ["Ni", 11.54, -5.82, 0.02], ["Ni", 11.55, -5.83, 2.89], ["Ni", 11.53, -5.79, 5.77], ["Ni", 11.57, -2.93, -5.78], ["Ni", 11.55, -2.93, -2.87], ["Ni", 11.56, -2.94, 0.0], ["Ni", 11.57, -2.88, 2.87], ["Ni", 11.57, 0.03, 0.03], ["Ni", 11.57, 0.0, 2.86], ["Ni", 14.4, -14.48, -2.87], ["Ni", 14.44, -11.53, -2.91], ["Ni", 14.43, -11.58, 0.0], ["Ni", 14.44, -11.58, 2.9], ["Ni", 14.44, -8.68, -5.74], ["Ni", 14.45, -8.74, -2.96], ["Ni", 14.41, -8.68, 0.04], ["Ni", 14.42, -8.67, 2.91], ["Ni", 14.44, -8.66, 5.78], ["Ni", 14.42, -5.8, -5.78], ["Ni", 14.37, -5.8, -2.89], ["Ni", 14.42, -5.82, 0.01], ["Ni", 14.44, -5.83, 2.9], ["Ni", 14.46, -5.82, 5.76], ["Ni", 14.4, -2.89, -5.8], ["Ni", 14.45, -2.91, -2.86], ["Ni", 14.42, -2.98, -0.01], ["Ni", 14.43, -2.91, 2.91], ["Ni", 14.38, 0.06, 0.03], ["Ni", 14.38, 0.01, 2.87]]}, "run_times": ["relaxations with the learned potential PET-MAD, and not DFT, 4 runs (212 atoms): 32 to 37 s each on 4 vCPUs (AMD EPYC, Intel Xeon).", "PBEsol test for moments, in VASP, 4 runs (212 atoms): 1,667 to 2,795 s each on 32 vCPUs (AMD EPYC, Intel Xeon).", "PBEsol relaxation, in VASP, 5 runs (212 atoms): 535 to 5,159 s each on 32 vCPUs (AMD EPYC, Intel Xeon).", "r²SCAN single point with optical matrix elements, in VASP, 6 runs (212 atoms): 2,933 to 4,659 s each on 32 vCPUs (AMD EPYC, Intel Xeon).", "PBEsol single point with optical matrix elements, in VASP, 6 runs (212 atoms): 1,692 to 4,041 s each on 32 vCPUs (AMD EPYC).", "LDA single point with optical matrix elements, in VASP, 6 runs (212 atoms): 1,559 to 4,012 s each on 32 vCPUs (AMD EPYC, Intel Xeon)."]}